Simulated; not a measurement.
{"series": "CH3C(CH3)O* → CH3C(CH2)O* + H*, on the clean faces of conductors", "what_changes": "the face", "about": "These values are gathered from the members' own records, and the series may have further members that aren't given here. A pair of members is compared in the methods that have both. The methods disagree on it if two put it in opposite orders, each by more than any stated margin, and it's otherwise too close to tell if one is within that margin. Signs are counted likewise. A percentage is null where the mean size is within the margin. Agreement between methods doesn't show that they're right.", "quantities": [{"quantity": "the reaction's energy, in eV", "methods_and_checks": ["Plane-wave PAW DFT. rev-vdW-DF2 made the structures and vibrations, from starts that learned potentials proposed, and r²SCAN+rVV10, optB88-vdW and RPBE are single points on those structures. optB88-vdW is close kin to rev-vdW-DF2, so their agreement shows little, and RPBE has no dispersion, so it binds large fragments too weakly. A star marks what is adsorbed. Each fragment is alone in its cell on a clean face, where a film that grows is crowded and rough. Energies are electronic, with no zero-point energy unless they say so. Against 9 binding energies of H, O and small molecules on Ru, Rh and Ir, derived from measurements, the mean absolute error was 0.33 eV (29% of the mean size) in rev-vdW-DF2, 0.49 (43%) in r²SCAN+rVV10, 0.33 (29%) in optB88-vdW and 0.29 (25%) in RPBE. In rev-vdW-DF2, all of them were too strong. RPBE's error is mostly that of NH₃ and two alkanes, which it binds too weakly or not at all. In rev-vdW-DF2, 7 differences between them of over 0.2 eV (0.61 on average) were 25% off, and 100% had the right sign. So rev-vdW-DF2 missed our pass mark (0.2 eV and 25%, with differences under 50% off and 85% right in sign). Trends between faces are barely tested. No measured case had a halogen, a precursor or a large ligand, or was on Mo or a compound."], "members": [{"member": "Cu(111)", "rev-vdW-DF2": 0.29, "r²SCAN+rVV10": -0.04, "optB88-vdW": 0.36, "RPBE": 0.84}, {"member": "Mo(110)", "rev-vdW-DF2": -0.67, "r²SCAN+rVV10": -0.73, "optB88-vdW": -0.57, "RPBE": -0.56}, {"member": "Ru(0001)", "rev-vdW-DF2": -0.62, "r²SCAN+rVV10": -0.74, "optB88-vdW": -0.49, "RPBE": -0.49}, {"member": "TiN(100)", "rev-vdW-DF2": 0.06, "r²SCAN+rVV10": 0.0, "optB88-vdW": 0.03, "RPBE": 0.07}, {"member": "W(110)", "rev-vdW-DF2": -0.73, "r²SCAN+rVV10": -0.88, "optB88-vdW": -0.6, "RPBE": -0.65}], "agreement": {"margin": 0.05, "all methods but RPBE": {"on_each_member's_sign": {"agree": 3, "disagree": 0, "too_close_to_tell": 2}, "on_each_pair's_order": {"agree": 7, "disagree": 0, "too_close_to_tell": 3}}, "all methods": {"on_each_member's_sign": {"agree": 3, "disagree": 0, "too_close_to_tell": 2}, "on_each_pair's_order": {"agree": 7, "disagree": 0, "too_close_to_tell": 3}}, "r²SCAN+rVV10 against rev-vdW-DF2": {"on_each_member's_sign": {"agree": 3, "disagree": 0, "too_close_to_tell": 2}, "on_each_pair's_order": {"agree": 8, "disagree": 0, "too_close_to_tell": 2}, "mean_difference": -0.144, "mean_absolute_difference_as_percent_of_the_mean_size": 30.4, "mean_absolute_difference_in_changes_between_members_as_percent_of_their_mean_size": 22.7}, "optB88-vdW against rev-vdW-DF2": {"on_each_member's_sign": {"agree": 4, "disagree": 0, "too_close_to_tell": 1}, "on_each_pair's_order": {"agree": 8, "disagree": 0, "too_close_to_tell": 2}, "mean_difference": 0.08, "mean_absolute_difference_as_percent_of_the_mean_size": 19.4, "mean_absolute_difference_in_changes_between_members_as_percent_of_their_mean_size": 13.7}, "RPBE against rev-vdW-DF2": {"on_each_member's_sign": {"agree": 5, "disagree": 0}, "on_each_pair's_order": {"agree": 9, "disagree": 0, "too_close_to_tell": 1}, "mean_difference": 0.176, "mean_absolute_difference_as_percent_of_the_mean_size": 37.1, "mean_absolute_difference_in_changes_between_members_as_percent_of_their_mean_size": 40.8}}}, {"quantity": "the barrier, as the rise from the reactants to the highest of them, the top and the products, in eV", "methods_and_checks": ["Plane-wave PAW DFT. rev-vdW-DF2 made the structures and vibrations, from starts that learned potentials proposed, and r²SCAN+rVV10, optB88-vdW and RPBE are single points on those structures. optB88-vdW is close kin to rev-vdW-DF2, so their agreement shows little, and RPBE has no dispersion, so it binds large fragments too weakly. A star marks what is adsorbed. Each fragment is alone in its cell on a clean face, where a film that grows is crowded and rough. Energies are electronic, with no zero-point energy unless they say so. Against 15 barriers of small molecules on Ru, Rh, Ir and NiAl, derived from measurements (three are those of functionals that match molecular beams, one of them RPBE), the mean absolute error was 0.41 eV (46% of the mean size) in rev-vdW-DF2, 0.50 (55%) in r²SCAN+rVV10, 0.35 (39%) in optB88-vdW and 0.16 (18%) in RPBE. On average rev-vdW-DF2 put the 7 from the gas 0.56 eV (77%) too low, the 5 splittings on the surface 0.29 eV (31%) too low and the 3 recombinations 0.28 eV (22%) too high. In rev-vdW-DF2, 29 differences between them of over 0.2 eV (0.87 on average) were 58% off, and 86% had the right sign. So rev-vdW-DF2 missed our pass mark (0.2 eV and 25%, with differences under 50% off and 85% right in sign). RPBE met it. Trends between faces are barely tested. No measured case had a halogen, a precursor or a large ligand, or was on Mo or a silicide."], "members": [{"member": "Cu(111)", "rev-vdW-DF2": 0.99, "r²SCAN+rVV10": 0.89, "optB88-vdW": 1.04, "RPBE": 1.4}, {"member": "Mo(110)", "rev-vdW-DF2": 0.42, "r²SCAN+rVV10": 0.42, "optB88-vdW": 0.51, "RPBE": 0.51}, {"member": "Ru(0001)", "rev-vdW-DF2": 0.32, "r²SCAN+rVV10": 0.25, "optB88-vdW": 0.41, "RPBE": 0.37}, {"member": "TiN(100)", "rev-vdW-DF2": 0.95, "r²SCAN+rVV10": 1.14, "optB88-vdW": 1.09, "RPBE": 0.91}, {"member": "W(110)", "rev-vdW-DF2": 0.46, "r²SCAN+rVV10": 0.43, "optB88-vdW": 0.57, "RPBE": 0.54}], "agreement": {"margin": 0.05, "all methods but RPBE": {"on_each_member's_sign": {"agree": 5, "disagree": 0}, "on_each_pair's_order": {"agree": 8, "disagree": 0, "too_close_to_tell": 2}}, "all methods": {"on_each_member's_sign": {"agree": 5, "disagree": 0}, "on_each_pair's_order": {"agree": 8, "disagree": 1, "too_close_to_tell": 1}}, "r²SCAN+rVV10 against rev-vdW-DF2": {"on_each_member's_sign": {"agree": 5, "disagree": 0}, "on_each_pair's_order": {"agree": 8, "disagree": 0, "too_close_to_tell": 2}, "mean_difference": -0.002, "mean_absolute_difference_as_percent_of_the_mean_size": 12.4, "mean_absolute_difference_in_changes_between_members_as_percent_of_their_mean_size": 34.8}, "optB88-vdW against rev-vdW-DF2": {"on_each_member's_sign": {"agree": 5, "disagree": 0}, "on_each_pair's_order": {"agree": 8, "disagree": 0, "too_close_to_tell": 2}, "mean_difference": 0.096, "mean_absolute_difference_as_percent_of_the_mean_size": 15.3, "mean_absolute_difference_in_changes_between_members_as_percent_of_their_mean_size": 10.7}, "RPBE against rev-vdW-DF2": {"on_each_member's_sign": {"agree": 5, "disagree": 0}, "on_each_pair's_order": {"agree": 8, "disagree": 0, "too_close_to_tell": 2}, "mean_difference": 0.118, "mean_absolute_difference_as_percent_of_the_mean_size": 21.3, "mean_absolute_difference_in_changes_between_members_as_percent_of_their_mean_size": 50.3}}}]}